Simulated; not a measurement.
{"formula": "Na3SmBr6", "space_group": "R-3", "property": "point defect", "of": {"defect": "Sm on Na's site", "site": ["Na", "6c", 0, 0, 0.3116]}, "method": {"name": "r²SCAN+rVV10 supercell at one k-point, searched from several starting structures in PBEsol, corrected for its size, and set against HSE06's band edges, with the 4f electrons of Sm held in the core, as many as Sm³⁺ has", "program": "VASP 6.6.1, with our DFT code for the band edges and the permittivity, and pydefect 0.10.1 for the correction", "known_error": "This sort of defect wasn't checked systematically, but donors' levels deeper than 0.1 eV were 0.4 eV from measured ones on average, and anion vacancies' 0.6 eV; any level at which the 4f shell of Sm gains or loses an electron is missing, and so is any charge that needs one; formation energies were 0.5 eV off for Schottky and Frenkel pairs, nearly all in halides, and a like calculation of neutral oxygen vacancies was 0.8 eV off."}, "notes": ["Charges from +2 to −2 were calculated, in a supercell of 50 atoms whose images lie 10.8 Å apart. There, at one mean-value k-point, away from Γ, VASP relaxed 22 defect structures with PBEsol, and then, with r²SCAN+rVV10, the best at each charge that the defect held. A relaxation stops, often at its first step in the second functional, once it is predicted to gain under 4 meV more in the first or 8 meV in the second, and that gain is counted. One that runs out of steps may have up to 50 meV left. The size correction (after Kumagai and Oba) uses a static permittivity of 5.7 to 7.9 by axis. Of two sites it is on the one that is lowest at a charge of +2, by 0.10 eV in PBEsol. Its other charges were started only there, and on another site its levels may differ.", "The remaining notes are on the crystal's structure and ground state.", "Sm is calculated as trivalent, with its 4f electrons held in the core, so their moment and levels are left out. Its PAW file is pslibrary's, regenerated with an added f projector that was set by agreement with VASP.", "Sm's empty 4f level may really lie below the conduction band, and narrow the gap.", "The gap in r²SCAN+rVV10 is usually too narrow, unless a real 4f level lies inside it."], "caution": "Some of these results are doubtful; see the notes after them.", "values": {"host_band_gap_eV": 5.59, "stable_charges": [2, 1, 0, -1], "transition_levels": [{"charges": "+2/+1", "above_valence_band_eV": 3.38, "below_conduction_band_eV": 2.21}, {"charges": "+1/0", "above_valence_band_eV": 4.64, "below_conduction_band_eV": 0.95}, {"charges": "0/-1", "above_valence_band_eV": 5.41, "below_conduction_band_eV": 0.18}], "formation_energy_with_fermi_level_at_valence_band_top_eV": {"+2": -6.76, "+1": -3.38, "0": 1.26, "-1": 6.67, "-2": 12.32}, "formation_energy_with_fermi_level_in_mid_gap_eV": -1.17, "growth_for_these_energies": {"favours_the_defect": "most", "chemical_potentials_from_elements_at_0_K_eV": {"Sm": -0.64, "Na": -0.92}, "in_equilibrium_with": ["the phases into which the crystal would decompose, in its place", "solid NaBr from the Materials Project", "solid SmBr₃ from the Materials Project", "solid Sm₂Br₅ (structure by analogy)"]}, "opposite_growth": {"chemical_potentials_from_elements_at_0_K_eV": {"Sm": -5.43, "Na": -2.52}, "in_equilibrium_with": ["the phases into which the crystal would decompose, in its place", "Br₂ gas at 1000 K and 1 bar", "solid NaBr from the Materials Project", "solid SmBr₃ from the Materials Project"], "adds_to_formation_energy_eV": 3.19}, "unpaired_electrons_outside_4f_shells": {"+2": 0, "+1": 1, "0": null, "-1": 3}, "capture_of_a_carrier": {"charge_before": 1, "captures": "hole", "zero_phonon_line_eV": 3.38, "relaxation_energy_eV": 0.94, "mean_phonon_energy_meV": 17, "huang_rhys_factor": 54.1, "classical_barrier_to_nonradiative_capture_eV": 1.58, "emission_peak_if_radiative_eV": 2.44, "emission_width_at_300_K_eV": 0.53}}, "structure": {"cell": {"a": 7.297, "c": 20.157}, "sites": [["Na", "3a", 0, 0, 0], ["Na", "6c", 0, 0, 0.3116], ["Sm", "3b", 0, 0, 0.5], ["Br", "18f", 0.0137, 0.3646, 0.252]], "relaxed_in": "r²SCAN+rVV10", "starting_structure": "a calculated one from the Open Quantum Materials Database"}, "ground_state": {"method": "r²SCAN+rVV10", "program": "our DFT code", "energy_above_hull_meV_per_atom": 38, "magnetic_order_without_4f_moments": "none"}, "notes_on_the_results": {"notes": ["Aligned by the mean electrostatic potential, HSE06's valence-band top lies 0.45 eV below r²SCAN+rVV10's, and its conduction-band bottom 0.29 eV above r²SCAN+rVV10's, whose gap is 4.85 eV with the supercell's settings. The 4f electrons of Sm are held in the core, so any band edge, level or trapping that they would bring is left out. Unless it is said below, a deep level stays put while those edges move, so its depth changes by that edge's shift.", "At a charge of +2, it has 6 Br at 2.83 to 2.94 Å, where Na had 6 Br at 2.88 to 3.08 Å. At a charge of +1, with one unpaired electron and 94% of the atoms' spin on two Sm, it has 6 Br at 2.93 Å and 1 Sm at 3.49 Å, where Na had 6 Br at 2.88 to 3.08 Å, and lies 0.3 Å off the site. At a charge of 0, it has 6 Br at 2.93 to 3.01 Å and 1 Sm at 3.35 Å, where Na had 6 Br at 2.88 to 3.08 Å, and lies 0.4 Å off the site. At a charge of −1, with three unpaired electrons and 62% of the atoms' spin on two Sm, it has 6 Br at 2.96 to 3.05 Å and 1 Sm at 3.32 Å, where Na had 6 Br at 2.88 to 3.08 Å, and lies 0.4 Å off the site.", "The competing phases have Sm only as trivalent, so a real phase with another valence could raise the defect's least cost. These energies put the crystal 38 meV per atom above its competing phases of other formulas, so it is taken as level with them, which narrows the chemical potentials' range or fixes them.", "At a charge of +1 the defect can capture a hole from the valence-band top, which frees 3.38 eV. The atoms then move, by 7.1 amu^½ Å in mass-weighted distance, and give 0.94 eV to phonons, so the emission peaks at 2.44 eV. Of that relaxation, 0.27 eV is the correction for the cell's size, mostly for the ions' polarisation beyond it. The motion and its forces are only those within the cell. By the forces that set off that motion, the phonons' mean energy is 17 meV, and so the Huang–Rhys factor is 54. That makes the band 0.30 eV wide at half its height in the cold, and 0.53 eV at 300 K. The two states' parabolas cross 1.6 eV up, which is the classical barrier to capture without light. Any error in HSE06's gap passes into these energies. Stiff modes rule the phonons' mean energy, so the Huang–Rhys factor is a lower bound. This isn't the light of a transition within Sm's own d or f shells, which wasn't calculated. The hole is taken from its band's edge, though by this method it first traps itself in this crystal, by 0.85 eV, which would lower the zero-phonon line by as much. In our tests in GaN, this method's emission peaks were 0.15 to 0.9 eV too low.", "The spin isn't settled, since with two unpaired electrons the charge of 0 lies only about 0.08 eV higher than with none.", "Br₂ is taken as no richer than at 1000 K and 1 bar, and all else is at 0 K. With the Fermi level less than 3.38 eV above the valence-band top its energy is below zero, so it would form until it had pushed the Fermi level back.", "At a charge of −2, where it isn't stable, the last carriers may be the band's own, which only so small a cell holds near the defect. The level (0/−1) lies inside r²SCAN's own conduction band, and would leave the gap if it moved with that edge to HSE06's. By this method, the last electron at a charge of −1 is bound hardly more deeply, if at all, than one that traps itself in the perfect crystal, which gains 0.51 eV with its self-interaction avoided. So it may belong or pass to the host, and that charge may not be stable. Each charge's spin was chosen at a k-point that splits degenerate levels, and in PBEsol unless another came close there, so a higher one may be the true one. Only the nearest neighbours are listed, so longer bonds may be left out. HSE06 often makes so wide a gap too narrow, by a few tenths of an eV or, in the widest, by over 2 eV, so levels may lie further from one edge or both than is given, and one just inside the true gap may be missed. The edges' error also passes into the formation energies of charged states, and of those with a shallow or localised carrier.", "The remaining notes are on the crystal's structure and ground state.", "Another structure of this formula, one built by analogy with a form of Na₃GdBr₆, in space group R3, lies 13 meV per atom below the crystal."]}, "run_times": {"this_property": ["Our DFT code, r²SCAN single point, 2 runs (10 atoms): 8 s (50 k-points) and 13 s (5×5×5 k-mesh) on 4 vCPUs (Intel Xeon).", "Our DFT code, r²SCAN single point with band energies, 4 runs (10 atoms): from 11 s (50 k-points, bands at 19 k-points) to 15 s (50 k-points, bands at 47 k-points) on 4 vCPUs (Intel Xeon), summing to 52 s.", "Our DFT code, HSE06 single point with band energies (10 atoms, 16 k-points, bands at 4 k-points): 45 s on 16 vCPUs (Intel Xeon).", "Our DFT code, r²SCAN DFPT Γ-point phonons, permittivity and Born charges with their ground state (10 atoms, 50 k-points, 72-point k-mesh for the field's response in a reduced basis, 256-point k-mesh for the sum of the electric susceptibility): 3.4 min on 16 vCPUs (Intel Xeon).", "pydefect, finite-size charge corrections, 22 runs: 2 to 3 s each on 4 vCPUs (AMD EPYC), summing to 56 s.", "Its runs, timed or not, include those on the perfect crystal, and any on an element, but not those behind its hull of competing phases."]}}